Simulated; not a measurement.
{"formula": "C15H13ClI2N2O3", "space_group": "P-1", "property": "Bader charges", "method": {"name": "r²SCAN+rVV10, with Bader's analysis of the density", "program": "our DFT code", "known_error": "In our tests on over 100 crystals, our DFT code's and VASP's mean charges of an element differed by 0.01 e in the median, and by about 0.3 e at most, in perchlorates, where our DFT code's match a calculation with all the electrons."}, "notes": ["Sites are numbered by element in the order of the structure's list, and are given only where an element's atoms differ by 0.05 e or more.", "A Bader charge is not an oxidation state: in a salt it's usually smaller, and in an alloy it also counts how the atoms share the space.", "Our own script averages the atoms' charges, and gives any maximum of the density on a bond between two like atoms of a non-metal or metalloid to those atoms.", "The values leave out spin–orbit coupling.", "The remaining notes are on the crystal's structure and ground state.", "In a crystal of molecules, the gap in r²SCAN+rVV10 was typically 35 to 45% narrower than by G₀W₀ in our tests."], "structure": {"cell": {"a": 9.247, "b": 8.929, "c": 11.423, "alpha": 96.58, "beta": 112.99, "gamma": 100.45}, "sites": [["C", "2i", 0.0351, 0.0652, 0.2122], ["C", "2i", 0.0617, 0.5766, 0.2333], ["C", "2i", 0.0514, 0.1572, 0.1262], ["C", "2i", 0.087, 0.3874, 0.416], ["C", "2i", 0.0685, 0.6021, 0.671], ["C", "2i", 0.0758, 0.5042, 0.7591], ["C", "2i", 0.1033, 0.2909, 0.5114], ["C", "2i", 0.1713, 0.9535, 0.4093], ["C", "2i", 0.1749, 0.0438, 0.3092], ["C", "2i", 0.2129, 0.5634, 0.3185], ["C", "2i", 0.2264, 0.4719, 0.4101], ["C", "2i", 0.2025, 0.227, 0.1333], ["C", "2i", 0.3279, 0.113, 0.3173], ["C", "2i", 0.3408, 0.2036, 0.2293], ["C", "2i", 0.397, 0.045, 0.8496], ["H", "2i", 0.0515, 0.6493, 0.1622], ["H", "2i", 0.085, 0.985, 0.7959], ["H", "2i", 0.087, 0.111, 0.665], ["H", "2i", 0.2243, 0.2885, 0.5799], ["H", "2i", 0.1724, 0.7398, 0.5981], ["H", "2i", 0.2116, 0.2999, 0.0657], ["H", "2i", 0.3062, 0.0137, 0.6573], ["H", "2i", 0.3437, 0.4621, 0.4777], ["H", "2i", 0.3534, 0.9249, 0.8552], ["H", "2i", 0.3903, 0.1243, 0.9265], ["H", "2i", 0.4344, 0.0947, 0.3933], ["H", "2i", 0.4593, 0.2585, 0.2358], ["H", "2i", 0.4765, 0.9352, 0.1363], ["O", "2i", 0.2053, 0.6803, 0.6704], ["O", "2i", 0.2983, 0.0788, 0.7286], ["O", "2i", 0.2967, 0.9465, 0.4996], ["N", "2i", 0.0229, 0.8767, 0.3992], ["N", "2i", 0.0274, 0.788, 0.4876], ["I", "2i", 0.3022, 0.4739, 0.8777], ["I", "2i", 0.4183, 0.6823, 0.301], ["Cl", "2i", 0.1218, 0.8125, 0.9926]], "relaxed_in": "r²SCAN+rVV10", "starting_structure": "a measured one from the Crystallography Open Database"}, "values": {"mean_charges_e": {"C": 0.19, "H": 0.19, "O": -1.21, "N": -0.85, "I": 0.14, "Cl": -0.26}, "charges_of_unlike_sites_e": {"C1": 0.01, "C2": 0.04, "C3": 0.05, "C4": 0.02, "C5": 0.65, "C6": -0.24, "C7": 0.64, "C8": 1.46, "C9": -0.02, "C10": -0.24, "C11": 0.02, "C12": 0.01, "C13": -0.02, "C14": -0.02, "C15": 0.46, "H1": 0.09, "H2": 0.08, "H3": 0.51, "H4": 0.1, "H5": 0.64, "H6": 0.08, "H7": 0.62, "H8": 0.08, "H9": 0.04, "H10": 0.03, "H11": 0.13, "H12": 0.08, "H13": 0.03}, "mean_basin_volumes_Å3": {"C": 9.8, "H": 5.7, "O": 16.1, "N": 11.9, "I": 45.1, "Cl": 30.0}}, "ground_state": {"method": "r²SCAN+rVV10", "program": "our DFT code", "energy_above_hull_meV_per_atom": 311, "magnetic_order": "none"}, "notes_on_the_results": {"notes": ["The remaining notes are on the crystal's structure and ground state.", "Its volume ends 7% smaller than in the measured structure from which it began. The calculation leaves out thermal and zero-point expansion."]}, "run_times": {"this_property": ["Our DFT code, r²SCAN+rVV10 single point with Bader charges (72 atoms, 48 k-points): 95 s on 16 vCPUs (Intel Xeon)."]}}